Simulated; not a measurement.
{"formula": "TmN", "space_group": "Fm-3m", "property": "electronic permittivity and Born charges", "method": {"name": "HSE06 perturbation theory, with the ions held, on the structure from r²SCAN", "program": "our DFT code", "known_error": "In our tests of HSE06 on 19 crystals without moments, the electronic permittivity was typically 2% from the measured one, and at worst 35% too low, but no tested crystal had 4f in the core."}, "notes": ["The indices and the reflectance, at normal incidence, hold well below the gap and above the vibrations, and the polarisability is by Clausius and Mossotti's relation.", "The structure's stability wasn't tested in HSE06.", "The remaining notes are on the crystal's structure and ground state.", "Tm is calculated as trivalent, with its 4f electrons held in the core, so their moment and levels are left out. Its PAW file is pslibrary's, regenerated with an added f projector that was set by agreement with VASP.", "Tm's empty 4f level may really lie below the conduction band, and narrow the gap."], "caution": "Some of these results are doubtful; see the notes after them.", "structure": {"cell": {"a": 4.783}, "sites": [["Tm", "4a", 0, 0, 0], ["N", "4b", 0.5, 0.5, 0.5]], "relaxed_in": "r²SCAN", "starting_structure": "a measured one from the Crystallography Open Database"}, "values": {"electronic_permittivity": 8.05, "refractive_index": 2.84, "principal_refractive_indices": [2.837, 2.837, 2.837], "birefringence": 0.0, "reflectance_below_the_gap": 0.229, "electronic_polarisability_Å3_per_formula_unit": 4.58, "electronic_permittivity_tensor": [[8.05, 0, 0], [0, 8.05, 0], [0, 0, 8.05]], "born_charges_e": [{"site": "Tm", "mean": 4.14}, {"site": "N", "mean": -4.14}]}, "ground_state": {"method": "r²SCAN", "program": "our DFT code", "energy_above_hull_meV_per_atom": 0, "magnetic_order_without_4f_moments": "none"}, "notes_on_the_results": {"notes": ["Where the gap without exact exchange is narrow or closed, as it is here, HSE06's electronic permittivity can be far off.", "The remaining notes are on the crystal's structure and ground state.", "At its size, the gap in r²SCAN is typically 20 to 40% too narrow, by our tests, and can be under half the real one."]}, "run_times": {"this_property": ["Our DFT code, HSE06 single point (2 atoms, 7×7×7 k-mesh): 9 s on 16 vCPUs (AMD EPYC).", "Our DFT code, HSE06 DFPT permittivity and Born charges with their ground state (2 atoms, 7×7×7 k-mesh, 8×8×8 k-mesh for the field's response in a reduced basis, 12×12×12 k-mesh for the sum of the electric susceptibility, 4×4×4 k-mesh for the exact exchange in that response): 85 s on 16 vCPUs (AMD EPYC).", "Together these used 25 vCPU-minutes."]}}